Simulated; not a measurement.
{"film": "amorphous InGaZnO₄ (cooled at 270 K/ps)", "defect": "one F in place of an O", "series": "F atoms in place of O in amorphous InGaZnO₄ (cooled at 270 K/ps), from site to site", "method": "Plane-wave PAW DFT in our DFT code, at the one k-point (¼, ¼, ¼) and at the film's own fixed lattice. r²SCAN found the structures, with the middle of a smooth cutoff at 330 eV in the searches and then at 540 eV. HSE06, DD-PBE0 and HISS are single points at those structures, at 510 eV. DD-PBE0 has 1/ε∞ = 0.279 of exact exchange, by the film's calculated ε∞, and HISS is a double range-separated hybrid. An even number of electrons was relaxed without spin, and then tested for a lower magnetic state in r²SCAN, but not in the hybrids. \"HSE06, relaxed\" is no single point, but has each structure converged again in HSE06. At each charge DFT relaxed starting structures about the site. Where a first round of those gave a form of the wanted sort, with an even number of electrons, a learned potential proposed more. The lowest form of that sort was taken, which needn't be the lowest in the cell. Where hops were searched, it then settled, step by step, into any lower minimum that it reaches with its charge kept, either over less than 0.2 eV or, if that minimum is no hop away, by a way no higher than its lowest hop. The film wasn't annealed about it. At +1 it's the ion F⁻ at the chosen O's site, or within 2.5 Å of it. At −1, r²SCAN searched for a form that traps two further electrons on metals, of which one lies within 4.2 Å of that site or of the ion. Where there is none, or the level (+1/−1) lies over the conduction edge, it's a shallow donor as far as this search shows, and any such trap is at most metastable. Its starts had the ion at or beside its site, so that form and level are for an ion that has had no time to diffuse away. Parting into a neutral vacancy and a distant ion is often lower, and is estimated apart, where both were calculated. That adds the vacancy's formation energy to that of the added ion that is its cell's lowest in r²SCAN, with no interaction or barrier. Charge 0 wasn't searched, since all three traps of one electron that we tested gave it to the band in a larger cell. A formation energy has the Fermi level at the same method's conduction edge, counts F from ½F₂ and O from ½O₂ at rest, and has Kumagai and Oba's correction for a charge's images. A level (q/q′) is the Fermi level at which those charges' lowest forms tie. Unless they say otherwise, levels are counted from the same method's conduction edge in the perfect cell, with its atoms at rest, so a positive one is in the band. The valence edge is that cell's highest filled level, and a level under it means that the holes would rather be in the band. Two charges' forms may lie at different places, and what is calculated from both then includes the energy of that move. The edges are from a 2×2×2 mesh through Γ. Electrons that spread over more than a quarter of the atoms are the band's, and give no value. Atoms' charges and spins, lengths and harmonic wavenumbers are r²SCAN's, the last with all but the defect's own atoms held. A free energy adds the ideal gases, those atoms' modes and an O₂'s spin states, less the chosen O's three modes for each O of the film that those atoms include or replace, and no other change in the film's vibrations or edges. To see whether the glass itself had relaxed, each of r²SCAN's forms was undone and relaxed, which can miss a gain. A form one hop away wasn't, and may include one. It's the end of a hop that was recorded, and others may end lower. In, Ga and Zn count as bonded to O, F or N within 2.65, 2.35 and 2.5 Å, and to Cl within 0.35 more. Two anions are bonded within 2.1 Å, or 2.3 with Cl. A metal's count of O leaves out an added O₂. Its bond to O is broken or made if it passes that length by 0.15 Å on both sides. Coordinates are in Å from the middle of the defect's anions, or from the O that has most of a lone hole, as are a form's distances to the chosen site and to other forms. The film's change leaves out any atom that is added or taken out, with its bonds.", "film's_making": "The film is modelled by 8 cubic, periodic and stoichiometric cells of 168 atoms, with no surface and no hydrogen of their own. A learned potential cooled each from a melt, at 270 K/ps from 1,900 to 700 K, at no pressure. r²SCAN relaxed the cells to zero pressure, though a cube keeps a shear stress of about 1 GPa, and aged them: it put a vacancy (neutral, and +2) or a proton at each O, or a hydride beside each metal atom, relaxed, undid that and relaxed again, and kept any form that was over 0.04 eV lower with no O–O or metal–metal bond. A wider search can still find lower ones. A sputtered or ALD film isn't made so, and its structure may differ.", "known_errors": "At 30 sites of ten such defects in three compositions, r²SCAN's search was repeated with up to twice the starts and other random shakes. Of their 55 forms, 51 kept their energy within 0.05 eV. The other four differed by 0.3 to 0.5 eV (20 to 35% of r²SCAN's mean gap), two each way, so a search can miss a lower form. The two that fell were among the five traps beside F or Cl, so the level (+1/−1) may well be too high, there by 0.15 eV. In cells four times as large, relaxed again in r²SCAN at the lower cutoff and with no new search, 55 formation energies moved by 0.13 eV, and 39 levels by 0.12 (root mean squares; both about 9% of that gap). Those of charged added O, of two holes and of two trapped electrons moved by up to 0.5. At the same structures, 16 r²SCAN levels differed in VASP by 0.04 eV, and 47 formation energies by 0.08 (root mean squares; 3 and 6% of that gap). From each method's conduction edge, 27 two-electron levels of added O, and of N, F or Cl in an O's place, lay on average 0.60 eV higher in r²SCAN than in the RPA with G₀W₀'s edge, and 0.42 higher in HSE06 (20 and 14% of G₀W₀'s gap). DD-PBE0's and HISS's differed from the RPA's by 2 and 4% of it (root mean squares).", "lab_check": "No energy or level of this defect in an amorphous film was compared with a measurement, so those and their trends with composition are unchecked. In crystals, the enthalpies of making ZnF₂ and GaF₃ from their metals' oxides and F₂, with O₂ given off, were compared with measured ones, at 298 K and with r²SCAN's harmonic modes. HSE06's were 2.5% off (0.05 eV for each F; a root mean square), within our bar of 0.2 eV, r²SCAN's and DD-PBE0's 3%, and HISS's 6%. In crystalline In₂O₃ and ZnO, r²SCAN's search found no form that traps further electrons. That agrees with measured films of In₂O₃ and (Mg,Zn)O, in which F is a shallow donor, though most of their F gives no carrier. HSE06's gap of amorphous InGaZnO₄ is 21% under measured ones, and DD-PBE0's and HISS's are 8 to 9% over.", "cell": {"atoms": "In24 Ga24 Zn24 O96", "side_Å": 12.91, "film's_density_g/cm³": 5.75}, "site": "cell 6, site 118 (In2Ga), an O that was chosen at random, apart from its cell's others", "that_O_in_the_perfect_film": {"its_metals_(and_how_many_O_each_has)": "Ga at 1.82 Å (4 O), In at 2.14 Å (6 O), In at 2.32 Å (5 O)", "Bader_charge_e": -1.28, "electron's_potential_energy_over_the_mean_at_O_eV": -0.15, "atoms_within_3.5_Å_of_it_xyz": "O 0.00 0.00 0.00; Ga 1.05 -0.27 1.47; In -1.35 -1.32 -1.01; In 0.05 2.31 0.21; O 1.37 1.59 1.69; Zn 1.55 0.66 -2.22; O 0.41 2.13 -1.93; O -0.69 -2.84 0.22; O -1.95 2.32 -0.33; O 2.50 -0.92 -1.62; O -2.96 -1.10 0.69; O 2.84 -0.72 1.63; O -2.76 0.02 -1.91; O 0.77 -0.68 3.31"}, "cell's_gap_eV": {"r²SCAN": 1.33, "HSE06": 2.44, "DD-PBE0": 3.42, "HISS": 3.37, "HSE06, relaxed": 2.51}, "calculated_static_permittivity_in_the_correction": 12.3, "charges": [{"charge": "+1", "starting_structures": "26", "it_is": "a fluoride ion", "its_anions": [{"atom": "F", "its_metals_(and_how_many_O_each_has)": "Ga at 1.90 Å (4 O), In at 2.24 Å (5 O)", "Bader_charge_e": -0.78}], "from_the_chosen_site_Å": 0.65, "film's_change": {"furthest_move": "O by 1.21 Å", "move_over_0.5_Å": "3 O, 2 Zn and 2 In", "bonds_broken": "4 In–O and 1 Zn–O", "bonds_made": "1 In–O, 1 Ga–O and 3 Zn–O"}, "atoms_within_3.5_Å_xyz": "F 0.00 0.00 0.00; Ga 1.71 -0.23 0.81; In -0.97 -1.38 -1.47; O 2.37 -0.53 -1.05; O 1.95 1.61 0.92; In 0.57 2.65 -0.22; O -2.52 -1.13 0.23; O -0.16 -2.77 -0.21; O -1.41 2.32 -0.74; O 1.26 -0.62 2.72; O -1.85 1.32 2.19; Ga -2.53 -0.35 1.97; O -2.25 0.05 -2.33; O 1.07 2.22 -2.24", "its_own_atoms'_wavenumbers_cm⁻¹": [430, 272, 178], "formation_energy_eV": {"r²SCAN": -1.19, "HSE06": -0.96, "DD-PBE0": -0.53, "HISS": -0.48, "HSE06, relaxed": -0.96}, "of_which_the_images'_correction_in_r²SCAN_eV": 0.06, "to_add_for_a_free_energy_eV": {"against": "1 bar of F₂ and 0.2 bar of O₂"}}, {"charge": "−1", "starting_structures": "47, of which 33 shared their charge with a band, or had no bond to hold it", "it_is": "a fluoride ion, with two electrons trapped near it", "its_anions": [{"atom": "F", "its_metals_(and_how_many_O_each_has)": "Ga at 1.87 Å (4 O), In at 2.40 Å (4 O), In at 2.55 Å (4 O)", "Bader_charge_e": -0.79}], "trapped_electrons": {"of_the_highest_filled_level": "In with 4 O has 22% (and gains 0.67 e), In with 5 O has 14% (and gains 0.43 e)", "closest_of_those_metals": "In–In at 2.75 Å, against 3.56 in the perfect film"}, "from_the_chosen_site_Å": 1.0, "film's_change": {"furthest_move": "O by 1.30 Å", "move_over_0.5_Å": "6 O, 2 Zn, 1 In and 1 Ga", "bonds_broken": "6 In–O, 1 Ga–O and 3 Zn–O", "bonds_made": "3 Ga–O and 2 Zn–O"}, "atoms_within_3.5_Å_xyz": "F 0.00 0.00 0.00; Ga 1.76 -0.34 0.52; In -0.89 -1.12 -1.92; In 0.54 2.44 -0.48; O 2.02 1.52 0.60; O 2.32 -0.67 -1.38; O -2.57 -1.06 -0.30; O -0.22 -2.71 -0.77; O -1.41 2.21 -1.04; O 1.37 -0.80 2.35; O -1.96 1.30 1.77; Ga -2.54 -0.40 1.51; O -1.61 -1.82 2.17; O 1.18 2.14 -2.48", "its_own_atoms'_wavenumbers_cm⁻¹": [460, 233, 194], "trapped_electrons'_Kohn–Sham_level_from_the_conduction_edge_eV": {"r²SCAN": -0.3, "HSE06": -0.92, "DD-PBE0": -1.78, "HISS": -1.43, "HSE06, relaxed": -1.08}, "formation_energy_eV": {"r²SCAN": 0.78, "HSE06": 0.51, "DD-PBE0": 0.14, "HISS": 0.4, "HSE06, relaxed": 0.45}, "of_which_the_images'_correction_in_r²SCAN_eV": 0.15, "to_add_for_a_free_energy_eV": {"against": "1 bar of F₂ and 0.2 bar of O₂"}}], "between_the_charges'_forms_in_r²SCAN_Å": {"+1 and −1": 0.5}, "levels_from_the_conduction_edge_eV": {"(+1/−1)": {"r²SCAN": 0.99, "HSE06": 0.74, "DD-PBE0": 0.34, "HISS": 0.44, "HSE06, relaxed": 0.71}}, "stablest_of_these_charges_at_the_conduction_edge,_before_any_hop": {"r²SCAN": "+1", "HSE06": "+1", "DD-PBE0": "+1", "HISS": "+1", "HSE06, relaxed": "+1"}, "those_methods_agree_on_it": true, "formation_energy_of_this_site's_bare_vacancy,_before_any_settling_elsewhere,_by_charge_eV": {"+2": {"r²SCAN": 2.95, "HSE06": 3.01, "DD-PBE0": 3.89, "HISS": 4.06, "HSE06, relaxed": 3.04}, "0": {"r²SCAN": 3.38, "HSE06": 3.11, "DD-PBE0": 3.17, "HISS": 3.53, "HSE06, relaxed": 3.09}}, "energy_of_filling_it_from_½F₂,_with_electrons_at_the_conduction_edge_eV": {"from charge 0 to +1": {"r²SCAN": -4.58, "HSE06": -4.08, "DD-PBE0": -3.71, "HISS": -4.01, "HSE06, relaxed": -4.05}, "from charge +2 to +1": {"r²SCAN": -4.14, "HSE06": -3.98, "DD-PBE0": -4.42, "HISS": -4.54, "HSE06, relaxed": -4.0}}, "if_it_parts_into_that_vacancy_and_a_distant_ion": {"added_ions_compared_in_this_cell": 2, "formation_energy_of_the_lowest_at_−1_eV": {"r²SCAN": -3.17, "HSE06": -3.15, "DD-PBE0": -3.64, "HISS": -3.91, "HSE06, relaxed": -3.19}, "its_sum_with_the_neutral_vacancy's_eV": {"r²SCAN": 0.21, "HSE06": -0.04, "DD-PBE0": -0.47, "HISS": -0.37, "HSE06, relaxed": -0.1}, "that_sum_over_the_searched_form_at_−1_eV": {"r²SCAN": -0.57, "HSE06": -0.55, "DD-PBE0": -0.6, "HISS": -0.77, "HSE06, relaxed": -0.55}, "level_(+1/−1)_with_that_sum,_from_the_conduction_edge_eV": {"r²SCAN": 0.7, "HSE06": 0.46, "DD-PBE0": 0.03, "HISS": 0.05, "HSE06, relaxed": 0.43}}, "notes": ["At charge −1, in r²SCAN, the highest filled level lies within 0.55 eV of the conduction edge, so in a larger cell the band may take its electrons.", "In r²SCAN, HSE06, DD-PBE0, HISS and relaxed HSE06 it's a shallow donor here, unless the ion can leave its site behind, and this form at −1 is at most metastable."], "note_on_the_runs": "A run of rough relaxations has up to four, with the time of all and the steps of the longest.", "run_times": ["rough r²SCAN relaxations of a search, in our DFT code, 36 runs (168 atoms): 119 to 2,003 s each on 4 vCPUs (AMD EPYC, Intel Xeon).", "relaxations with a learned potential, and not DFT (168 atoms): 10 s on one shared H100.", "r²SCAN relaxation and single point, in our DFT code, 3 runs (168 atoms): 172 to 603 s each on 8 vCPUs (AMD EPYC, Intel Xeon).", "single points in HSE06, DD-PBE0, HISS, with the search for lower states, in our DFT code, 2 runs (168 atoms): 43 to 52 s each on one H100.", "HSE06 relaxation and single point, in our DFT code, 2 runs (168 atoms): 25 to 36 s each on one H100.", "r²SCAN force constants by finite differences, in our DFT code, 3 runs (168 atoms): 244 to 384 s each on 8 vCPUs (AMD EPYC, Intel Xeon).", "the molecule F₂ in each method, with its modes, in our DFT code (2 atoms): 166 s on 8 vCPUs (AMD EPYC).", "the molecule O₂ in each method, in our DFT code (2 atoms): 69 s on one H200.", "rough r²SCAN relaxations of a search, in our DFT code (168 atoms): 38 s on 8 vCPUs (AMD EPYC).", "single points in HSE06, DD-PBE0, HISS, with the search for lower states, in our DFT code (168 atoms): 51 s on one H200.", "HSE06 relaxation and single point, in our DFT code (168 atoms): 21 s on one H200.", "single points in r²SCAN, HSE06, DD-PBE0, HISS, with the search for lower states, in our DFT code (168 atoms): 133 s on one H200.", "single points in HSE06, with the search for lower states, in our DFT code (168 atoms): 43 s on one H200."]}